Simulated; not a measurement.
{"formula": "SrYSn6", "space_group": "P4/mmm", "property": "electron–phonon coupling and superconductivity", "method": {"name": "An attempt at harmonic phonons and their coupling to the electrons by linear response in r²SCAN, without spin–orbit coupling", "program": "dft", "known_error": "In our tests, several metals that have been made had an imaginary phonon in PBEsol, and of the 48 that didn't, three had one in r²SCAN."}, "notes": ["The remaining notes are on the crystal's structure and ground state.", "r²SCAN puts grey tin, the reference for Sn, about 0.1 eV per atom too far below white tin, the metal (against the real difference in Mehl et al., arXiv:2010.07168). So a metal's formation energy can be about 0.1 eV too high for each Sn atom, as our fit to measured intermetallics also finds, with a wide scatter. That changes its energy above the hull only where elemental Sn is a competing phase."], "structure": {"cell": {"a": 4.788, "c": 9.436}, "sites": [["Sr", "1a", 0, 0, 0], ["Y", "1b", 0, 0, 0.5], ["Sn", "1c", 0.5, 0.5, 0], ["Sn", "1d", 0.5, 0.5, 0.5], ["Sn", "4i", 0, 0.5, 0.2574]], "relaxed_in": "r²SCAN", "starting_structure": "a calculated one from the Alexandria database"}, "values": {"electron_phonon_coupling_lambda": null, "superconducting_temperature_K": null}, "ground_state": {"method": "r²SCAN", "program": "dft", "energy_above_hull_meV_per_atom": 72, "magnetic_order": "none"}, "notes_on_the_results": {"notes": ["No value is given. In r²SCAN it has an imaginary harmonic phonon, of 3.2i meV at Γ. The crystal may distort, or be held by its atoms' own motion, or the functional may be wrong. A mode this small can also come from too few k-points. In that phonon, Sn has 84% of the atoms' mean square displacement. That displacement is 100% along c. Of the mean square motion between Sn and its nearest neighbours (Sr, Sn and Y), 38% is along the bonds and the rest across them."]}, "run_times": {"this_property": ["r²SCAN single point, 2 runs (8 atoms): 7 s (75 k-points) and 22 s (432 k-points) on 4 vCPUs (Intel Xeon).", "r²SCAN relaxation (8 atoms, 192 k-points, 2 steps): 13 s on 4 vCPUs (Intel Xeon).", "r²SCAN DFPT electron–phonon coupling with its ground state, Boltzmann resistivity and Eliashberg equations, stopped early after an imaginary phonon (8 atoms, 64 k-points, 8-point q-mesh): 2.7 min on 16 vCPUs (Intel Xeon).", "Together these used 47 vCPU-minutes."]}}